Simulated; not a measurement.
{"formula": "SrAuScSe3", "space_group": "P2_1/m", "property": "band gap", "method": {"name": "HSE06, without phonons or spin–orbit coupling, but for the values that name the coupling", "program": "dft"}, "notes": ["The change that spin–orbit coupling makes to the gap is from HSE06 made self-consistent with it."], "structure": {"cell": {"a": 8.034, "b": 4.033, "c": 9.32, "beta": 105.9}, "sites": [["Sr", "2e", 0.2157, 0.25, 0.2563], ["Au", "2e", 0.1138, 0.25, 0.5823], ["Sc", "2e", 0.6787, 0.25, 0.166], ["Se", "2e", 0.0946, 0.25, 0.8595], ["Se", "2e", 0.5617, 0.25, 0.8623], ["Se", "2e", 0.6982, 0.25, 0.4644]], "relaxed_in": "r²SCAN", "starting_structure": "a calculated one from the Open Quantum Materials Database"}, "values": {"band_gap_eV": 0.52, "gap_type": "direct", "valence_top_at": "Γ", "conduction_bottom_at": "Γ", "least_direct_gap_eV": 0.52, "band_gap_with_spin_orbit_eV": 0.48, "least_direct_gap_with_spin_orbit_eV": 0.48}, "ground_state": {"method": "r²SCAN", "program": "dft", "energy_above_hull_meV_per_atom": 66, "band_gap_eV": 0.05, "band_gap_with_spin_orbit_eV": 0.0, "magnetic_order": "none"}, "notes_on_the_results": {"on_the_method": {"known_error": "In our tests on 27 semiconductors to which it gave under 1 eV, HSE06 missed the measured gap by 0.2 eV on average."}}, "run_times": {"this_property": ["HSE06 single point with band energies, 6 runs (12 atoms): from 22 s (18 k-points, bands at 3 k-points) to 55 s (48 k-points, bands at 2 k-points) on 16 vCPUs (AMD EPYC), summing to 3.7 min.", "HSE06+SOC single point (12 atoms, 48 k-points): 3.0 min on 16 vCPUs (AMD EPYC).", "HSE06+SOC single point with band energies (12 atoms, 48 k-points, bands at 5 k-points): 4.3 min on 32 vCPUs (AMD EPYC).", "Together these used 4.1 vCPU-hours."]}}